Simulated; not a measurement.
{"formula": "U2PuN3", "space_group": "Immm", "property": "orbital make-up of the electronic states", "method": {"name": "r²SCAN, with Löwdin's projections of the states", "program": "our DFT code", "known_error": "In our tests on 61 crystals, our DFT code and VASP agreed within 0.05 eV on a centre and 1 point on a share nine times in ten, but another choice of orbitals often changes a share by 10 to 60% of itself, and typically moves a centre by 0.1 eV, or by 0.3 for an early metal's d and 0.7 for a metal's p."}, "notes": ["Our DFT code projects the states on free atoms' orbitals, made orthogonal by Löwdin's method, and our own script averages over energy, so counts and shares are approximate.", "A shell's centre is the mean energy of the middle 80% of its filled states, over all its element's atoms, and its marks are the means around their 10% and 90% points. Its count includes its share of the bonds, so a formally empty shell has one too.", "What a shell has below the lowest energy that is counted, as in the 2s bands of N, O and F, is left out, so its count can be short.", "Energies are from the Fermi level, and states are counted down to −12 eV. A shell may have gaps between its marks, so its centre is a mean and needn't be a level. Weight in a distant band can pull a mark far out, and the centre too.", "In reality the 5f states of U and Pu are much changed by spin–orbit coupling and by correlation, which are left out, so their figures are only a rough guide.", "Densities of states are of both spins, and are converged to about 5%, except beside narrow peaks and in dips. Those at the Fermi level are averaged over about 0.1 eV, so beside a steep edge they take in its tail.", "The rest of the states lies in shells that aren't named, such as most elements' outer s, or in no orbital, as between the atoms. Most metals' empty p shells aren't projected on, so their neighbours' counts and shares take in part of that weight.", "The d shells of U and Pu are wide enough to take in part of the neighbours' states, so their weight in the filled states and at the Fermi level can be too high.", "The remaining notes are on the crystal's structure and ground state.", "A partly filled 5f shell has several states in r²SCAN, and a calculation can end in one that is up to 0.1 eV per atom above the lowest, with another gap and another ranking of the magnetic orders. In our tests, r²SCAN's volumes for metals with moments on uranium, plutonium or americium ran from 6% too small to 15% too large. In our tests against measurement, r²SCAN bound U₂N₃ too strongly, by 0.12 to 0.15 eV per atom, though it had UN's formation energy right.", "The ground state's moments on uranium and plutonium are the spins alone, without the orbital moments that spin–orbit coupling brings. The real moments on uranium and plutonium, and their order, may be quite different, and in many such metals they vanish.", "r²SCAN can give a metal moments that are too large, or that the real one lacks, and can choose the wrong order."], "caution": "The crystal's structure or ground state is in some doubt; see the notes after the results.", "values": {"filled_shells": {"U 6d": {"electrons_per_atom": 2.0, "centre_eV": -2.98, "lower_mark_eV": -5.1, "upper_mark_eV": -0.5}, "U 5f": {"electrons_per_atom": 2.7, "centre_eV": -0.95, "lower_mark_eV": -3.7, "upper_mark_eV": -0.1}, "Pu 6d": {"electrons_per_atom": 1.7, "centre_eV": -2.7, "lower_mark_eV": -5.0, "upper_mark_eV": -0.5}, "Pu 5f": {"electrons_per_atom": 5.1, "centre_eV": -1.05, "lower_mark_eV": -2.5, "upper_mark_eV": -0.3}, "N 2p": {"electrons_per_atom": 3.7, "centre_eV": -3.65, "lower_mark_eV": -5.0, "upper_mark_eV": -2.2}}, "states_at_the_fermi_level_per_eV_per_atom": 0.63, "mean_states_per_eV_per_atom_in_ranges_from_the_fermi_level": {"−1.5 to 0 eV": 1.19, "−0.3 to 0 eV": 1.47, "0 to 0.3 eV": 0.48, "0 to 1.5 eV": 1.44}, "shares_at_the_fermi_level_percent": {"U 5f": 54, "Pu 5f": 28, "U 6d": 10, "Pu 6d": 4, "N 2p": 2, "the rest": 2}, "states_at_the_fermi_level_per_eV_per_atom_of_its_element": {"U 6d": 0.18, "U 5f": 1.03, "Pu 6d": 0.16, "Pu 5f": 1.07, "N 2p": 0.024}}, "structure": {"cell": {"a": 3.437, "b": 4.928, "c": 10.534}, "sites": [["U", "4i", 0, 0, 0.3338], ["Pu", "2a", 0, 0, 0], ["N", "2d", 0.5, 0, 0.5], ["N", "4j", 0.5, 0, 0.1744]], "relaxed_in": "r²SCAN", "starting_structure": "a calculated one from the Alexandria database"}, "ground_state": {"method": "r²SCAN", "program": "our DFT code", "energy_above_hull_meV_per_atom": 10, "magnetic_order": "antiferromagnetic"}, "notes_on_the_results": {"notes": ["Within 1.5 eV of the Fermi level the density of states, per eV and atom and averaged over about 0.1 eV, is highest (2.85) at +1.20 eV. Within 1.5 eV of the Fermi level it is lowest (0.46) at +0.15 eV.", "The remaining notes are on the crystal's structure and ground state.", "In its magnetic order, a distortion strains the crystal by up to 1.5% and shifts atoms by up to 0.02 Å, which is averaged out in the structure that is given.", "DFT can miss strong correlation in the 5f bands of uranium and plutonium, so the real states at the Fermi level may be quite different.", "Spin–orbit coupling takes the ground state's density of states at the Fermi level from 0.63 to 0.88 per eV per atom. So large a change may come from a sharp peak, and is then unreliable."]}, "run_times": {"this_property": ["Our DFT code, r²SCAN single point with density of states (12 atoms, 11×11×11 k-mesh, 20×20×20 k-mesh for the density of states, spin-polarised): 4.3 min on 16 vCPUs (AMD EPYC)."]}}